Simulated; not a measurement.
{"formula": "La3InSn6", "space_group": "Cmmm", "property": "optical response and colour of a metal", "method": {"name": "r²SCAN", "program": "dft", "known_error": "In our tests on 21 metals, its reflectance near 633 nm missed the measured one by 4 percentage points in the median, but by 19 to 28 in copper, TiN and AuAl₂, and in an earlier test by 38 in VN."}, "notes": ["The spectrum is that of independent particles, without local fields or spin–orbit coupling. The free electrons' damping isn't calculated, but taken as 0.1 eV. The transitions between bands are smeared by 0.1 eV, and their lifetimes, which would smooth peaks and dips, are left out.", "A reflectance is a flat surface's at normal incidence, and the colour is that of its mirror reflection in daylight. They and ε are means over polarisations. The film is free-standing and has that mean ε, and the sunlight is AM1.5G. The sphere is far smaller than the wavelength, and a value for a range is a mean over photon energy.", "r²SCAN misplaces the f levels of La, so the transitions from or to them are unreliable.", "The lowest plasmon is taken as the first energy at which ε₁ rises through zero with an ε₂ under 2, or under 5 if that zero is sharp. The strongest peak of energy loss can lie far higher. Over 8 eV ε₁ often grazes zero, so the plasmon can be many eV wide, and another zero could have counted. Its energy hasn't been tested against measurement."], "structure": {"cell": {"a": 4.604, "b": 26.532, "c": 4.712}, "sites": [["La", "2a", 0, 0, 0], ["La", "4i", 0, 0.182, 0], ["In", "2c", 0.5, 0, 0.5], ["Sn", "4i", 0, 0.4082, 0], ["Sn", "4j", 0, 0.0921, 0.5], ["Sn", "4j", 0, 0.2863, 0.5]], "relaxed_in": "r²SCAN", "starting_structure": "a guess, made by putting other elements into another crystal's structure, and relaxing or resizing it with learned potentials"}, "values": {"unscreened_plasma_energy_of_free_electrons_eV": 3.93, "least_unscreened_plasma_energy_over_polarisations_eV": 2.99, "polarisation_of_plasmon_and_onset": "along a", "lowest_plasmon_eV": 12.98, "interband_onset_eV": null, "reflectance_percent": {"450 nm": 57, "550 nm": 57, "633 nm": 60, "650 nm": 60}, "permittivity_at_633_nm": {"ε1": -5.1, "ε2": 21}, "interband_ε2": {"0.5 eV": 98, "0.75 eV": 59, "1 eV": 37, "1.25 eV": 28, "1.5 eV": 23, "2 eV": 20, "3 eV": 13, "5 eV": 7.8}, "plasmonic_quality_−ε1/ε2_at_633_nm": 0.25, "colour_CIELAB": {"L*": 81, "a*": 2, "b*": 1, "C*": 2}, "sunlight_absorbed_by_an_opaque_piece_percent": 35, "daylight_through_a_10_nm_film_percent": 23, "width_of_hyperbolic_range_eV": 0.0, "absorption_of_a_small_sphere_in_water_um2_per_um3": {"400 to 700 nm": 16, "700 to 1350 nm": 4.7}, "mean_interband_ε2_from_800_to_2500_nm": 44}, "ground_state": {"method": "r²SCAN", "program": "dft", "energy_above_hull_meV_per_atom": 8, "magnetic_order": "none"}, "notes_on_the_results": {"notes": ["The free electrons' plasma energy is 3.93 eV (4.5 along a, 3.0 along b and 4.2 along c). The plasmon is given for light polarised along a, where the crystal conducts best. With the transitions between bands, the lowest plasmon lies at 12.98 eV, where that polarisation's ε₁ rises through zero and ε₂, with the free electrons' part, is 0.28.", "For light polarised along a, the ε₂ of the transitions between bands is already over 1 at 0.3 eV, the lowest energy that is looked at, so no onset is given. A clear window, in which it stays under 1 just above the plasmon, is looked for only where the plasmon lies under 5 eV.", "At 633 nm, depending on the polarisation, it reflects 63% along a, 58% along b and 60% along c, a contrast of 4 points by the unrounded values.", "The absorption of a small sphere of it in water has no strong, clear peak between 0.5 and 5 eV, but rises to 69 μm² per μm³ by 5 eV. The sphere's plasmon needs ε₁ near −3.5 and a small ε₂.", "From 1.42 eV to 1.94 eV, ε₁ is negative for one polarisation and positive for another, and that is the widest of several such stretches. But to count as hyperbolic it has to be larger in size than ε₂ in both, and no such range is 0.05 eV wide. Within that stretch it comes nearest at 1.76 eV, where ε is −10 + 18i along a, 0.91 + 27i along b and −6.5 + 18i along c."]}, "run_times": {"this_property": ["r²SCAN single point with independent-particle optics (10 atoms, 200 k-points, 181 bands, k·p interpolation between the k-points): 3.7 min on 4 vCPUs (AMD EPYC)."]}}